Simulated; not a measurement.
{"series": "The I2 stacking fault on (0 0 0 1) in hcp Ru, by biaxial strain", "what_changes": "the biaxial strain", "about": "These values are gathered from the members' own records, and the series may have further members that aren't given here. A pair of members is compared in the methods that have both. The methods disagree on it if two put it in opposite orders, each by more than any stated margin, and it's otherwise too close to tell if one is within that margin. Signs are counted likewise. A percentage is null where the mean size is within the margin. Agreement between methods doesn't show that they're right.", "quantities": [{"quantity": "the fault's energy, in mJ/m²", "methods_and_checks": [{"for": ["−2% of biaxial strain", "+2% of biaxial strain"], "about": "r²SCAN relaxed a member in the DFT code, with plane waves and PAW, and any other functional is a single point on that structure, scaled to its own volume but for HSE06 and TASK. The strain lies in the fault's plane, and the crystal is free along the normal. Against measured intrinsic faults in eight fcc metals, three of them from compilations, the median error was 7% (11 mJ/m²) in r²SCAN, 9% in PBEsol and 21% in RPBE. Other stackings weren't checked, nor any hcp metal but Co. The effect of strain or of carriers hasn't been checked against measurements."}, {"for": ["none"], "about": "r²SCAN relaxed a member in the DFT code, with plane waves and PAW, and any other functional is a single point on that structure, scaled to its own volume but for HSE06 and TASK. Against measured intrinsic faults in eight fcc metals, three of them from compilations, the median error was 7% (11 mJ/m²) in r²SCAN, 9% in PBEsol and 21% in RPBE. Other stackings weren't checked, nor any hcp metal but Co."}], "members": [{"member": "−2% of biaxial strain", "r2SCAN": 592.0, "PBEsol": 583.0, "RPBE": 521.0, "LDA": 601.0}, {"member": "none", "r2SCAN": 661.0, "PBEsol": 651.0, "RPBE": 582.0, "LDA": 672.0}, {"member": "+2% of biaxial strain", "r2SCAN": 731.0, "PBEsol": 720.0, "RPBE": 642.0, "LDA": 746.0}], "agreement": {"margin": 2.0, "all methods": {"on_each_member's_sign": {"agree": 3, "disagree": 0}, "on_each_pair's_order": {"agree": 3, "disagree": 0}}, "PBEsol against r2SCAN": {"on_each_member's_sign": {"agree": 3, "disagree": 0}, "on_each_pair's_order": {"agree": 3, "disagree": 0}, "mean_difference": -10.0, "mean_absolute_difference_as_percent_of_the_mean_size": 1.5, "mean_absolute_difference_in_changes_between_members_as_percent_of_their_mean_size": 1.4}, "RPBE against r2SCAN": {"on_each_member's_sign": {"agree": 3, "disagree": 0}, "on_each_pair's_order": {"agree": 3, "disagree": 0}, "mean_difference": -79.7, "mean_absolute_difference_as_percent_of_the_mean_size": 12.0, "mean_absolute_difference_in_changes_between_members_as_percent_of_their_mean_size": 12.9}, "LDA against r2SCAN": {"on_each_member's_sign": {"agree": 3, "disagree": 0}, "on_each_pair's_order": {"agree": 3, "disagree": 0}, "mean_difference": 11.7, "mean_absolute_difference_as_percent_of_the_mean_size": 1.8, "mean_absolute_difference_in_changes_between_members_as_percent_of_their_mean_size": 4.3}}}]}